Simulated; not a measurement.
{"formula": "Co3Pt5", "space_group": "Cmmm", "property": "orbital make-up of the electronic states", "method": {"name": "r²SCAN, with Löwdin's projections of the states", "program": "our DFT code", "known_error": "In our tests on 61 crystals, our DFT code and VASP agreed within 0.05 eV on a centre and 1 point on a share nine times in ten, but another choice of orbitals often changes a share by 10 to 60% of itself, and typically moves a centre by 0.1 eV, or by 0.3 for an early metal's d and 0.7 for a metal's p."}, "notes": ["Our DFT code projects the states on free atoms' orbitals, made orthogonal by Löwdin's method, and our own script averages over energy, so counts and shares are approximate.", "A shell's centre is the mean energy of the middle 80% of its filled states, over all its element's atoms, and its marks are the means around their 10% and 90% points. Its count includes its share of the bonds, so a formally empty shell has one too.", "Energies are from the Fermi level, and states are counted down to −12 eV. A shell may have gaps between its marks, so its centre is a mean and needn't be a level. Weight in a distant band can pull a mark far out, and the centre too.", "Densities of states are of both spins, and are converged to about 5%, except beside narrow peaks and in dips. Those at the Fermi level are averaged over about 0.1 eV, so beside a steep edge they take in its tail.", "The rest of the states lies in shells that aren't named, such as most elements' outer s, or in no orbital, as between the atoms. Most metals' empty p shells aren't projected on, so their neighbours' counts and shares take in part of that weight.", "These states are calculated without spin–orbit coupling, which would split Pt 5d.", "The remaining notes are on the crystal's structure and ground state.", "r²SCAN puts the magnetic metals Cr, Fe and Co too low in energy beside many of their compounds, so one that has been made can seem unstable, most of all where that element is among its competing phases.", "r²SCAN can give a metal moments that are too large, or that the real one lacks, and can choose the wrong order."], "caution": "The crystal's structure or ground state is in some doubt; see the notes after the results.", "structure": {"cell": {"a": 7.619, "b": 7.713, "c": 3.814}, "sites": [["Co", "2a", 0, 0, 0], ["Co", "4j", 0, 0.25, 0.5], ["Pt", "2b", 0.5, 0, 0], ["Pt", "4e", 0.25, 0.25, 0], ["Pt", "4h", 0.2369, 0, 0.5]], "relaxed_in": "r²SCAN", "starting_structure": "a calculated one, made by putting other elements into a structure from the Materials Project or the Crystallography Open Database and relaxing it with the learned potential PET-OMat"}, "values": {"filled_shells": {"Co 3d": {"electrons_per_atom": 7.6, "centre_eV": -2.73, "lower_mark_eV": -5.1, "upper_mark_eV": -0.7}, "Pt 5d": {"electrons_per_atom": 9.0, "centre_eV": -3.63, "lower_mark_eV": -6.1, "upper_mark_eV": -1.1}}, "states_at_the_fermi_level_per_eV_per_atom": 0.62, "mean_states_per_eV_per_atom_in_ranges_from_the_fermi_level": {"−1.5 to 0 eV": 1.23, "−0.3 to 0 eV": 0.77, "0 to 0.3 eV": 0.63, "0 to 1.5 eV": 0.8}, "shares_at_the_fermi_level_percent": {"Pt 5d": 43, "Co 3d": 43, "the rest": 14}, "states_at_the_fermi_level_per_eV_per_atom_of_its_element": {"Co 3d": 0.71, "Pt 5d": 0.43}}, "ground_state": {"method": "r²SCAN", "program": "our DFT code", "energy_above_hull_meV_per_atom": 16, "magnetic_order": "ferromagnetic"}, "notes_on_the_results": {"notes": ["Within 1.5 eV of the Fermi level the density of states, per eV and atom and averaged over about 0.1 eV, is highest (1.80) at −1.35 eV. Within 1.5 eV of the Fermi level it is lowest (0.53) at the upper end of that range.", "The remaining notes are on the crystal's structure and ground state.", "Another structure of this formula, one from Alexandria in space group P4/mmm, lies 16 meV per atom below the crystal."]}, "run_times": {"this_property": ["Our DFT code, r²SCAN single point with density of states (8 atoms, 800 k-points, 2,448-point k-mesh for the density of states, spin-polarised): 80 s on 16 vCPUs (Intel Xeon)."]}}